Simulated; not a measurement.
{"formula": "La2CoGeO6", "space_group": "P2_1/c", "property": "lattice thermal conductivity", "of": {"temperature_K": 300}, "method": {"name": "the phonons' Boltzmann equation with three-phonon, four-phonon and isotope scattering but none by spins, and wave-like tunnelling between branches, on forces from r²SCAN+U", "program": "The DFT code, phono3py 4.13 and FourPhonon 1.3, with our own scripts for the force constants", "known_error": "In our test of r²SCAN near 300 K on 44 crystals that are bonded in three dimensions, it lay typically 13% above single crystals' measured values and 50% above polycrystals', and one in ten was off by a factor of 2. None of those was a metal or a magnet, or held hydrogen."}, "notes": ["The crystal is taken as perfectly ordered, and any mixing of its elements on one kind of site, as in a solid solution, would usually lower the conductivity, and greatly if their masses differ widely.", "The conductivity is a mean over directions, for the perfect lattice as it is at 0 K, whether or not that survives to this temperature.", "The force constants were fitted to the forces in 36 randomly displaced supercells, with Born charges found by perturbation theory with PBEsol+U, on the crystal as relaxed in that, with a U of 3.32 eV on Co.", "The strongest bonds set the cubic forces' share, which says little of a loosely held atom.", "The carriers' medians are weighted by the heat that each mode carries, and that of the free path needn't be the product of the other two. These medians follow whichever modes still carry the heat, so more scattering can raise them.", "Branches are counted from the lowest at each wavevector.", "The phonons' mesh has 405 wavevectors, and a listed mode's share of the heat is that of all its equivalent wavevectors together. The modes nearest Γ also stand for the longer waves that the mesh misses, so their shares, and those of the lowest frequencies, depend on the mesh.", "Tunnelling between branches is in the conductivity, and is left out of the shares of the heat and of the medians.", "The heat capacity and the diffusivity too are the vibrations' alone.", "Wavevectors q are in the reciprocal axes of the conventional cell.", "The remaining notes are on the crystal's structure and ground state.", "In our tests on oxides, the gap in r²SCAN with a U missed measured ones by 0.5 eV on average, and was about as often too wide as too narrow.", "r²SCAN+U can choose the wrong magnetic order, or give one to a crystal that really has none."], "values": {"conductivity_W_per_m_K": 4.3, "conductivity_by_axis_W_per_m_K": {"a": 4.8, "b": 3.9, "c": 4.3}, "principal_conductivities_W_per_m_K": [3.9, 4.1, 4.8], "isotopically_pure_conductivity_W_per_m_K": 4.3, "conductivity_in_100_nm_grains_W_per_m_K": 3.0, "conductivity_by_axis_within_one_100_nm_grain_W_per_m_K": {"a": 3.2, "b": 2.9, "c": 2.9}, "frequency_below_which_heat_is_carried_in_100_nm_grains_cm-1": {"50%": 66, "90%": 276}, "percent_of_heat_by_the_lowest_three_branches_in_100_nm_grains": 61, "lattice_thermal_diffusivity_mm2_per_s": 1.5, "isochoric_heat_capacity_MJ_per_m3_K": 2.78, "heat_carriers": {"median_free_path_nm": 41, "median_speed_km_per_s": 3.0, "median_lifetime_ps": 12, "percent_of_heat_capacity_that_carries_half_the_heat": 0.42}, "frequency_below_which_heat_is_carried_cm-1": {"50%": 52, "90%": 219}, "percent_of_heat_by_frequency_cm-1": {"0 to 50": 41, "50 to 100": 38, "100 to 150": 4, "150 to 200": 5, "200 to 250": 4, "250 to 300": 1, "300 to 350": 1, "350 to 400": 1, "over 400": 5}, "percent_of_heat_by_branch": {"1": 24, "2": 28, "3": 22, "4": 1, "5": 3, "6": 1, "7 to 60": 20}, "modes_that_carry_the_most_heat": [{"branch": 3, "at": "q = (1/9, 0, 0)", "equivalent_wavevectors": 2, "frequency_cm-1": 52, "speed_km_per_s": 6.0, "lifetime_ps": 31, "percent_of_heat": 4.9}, {"branch": 3, "at": "q = (1/9, 0, −1/5)", "equivalent_wavevectors": 2, "frequency_cm-1": 49, "speed_km_per_s": 6.2, "lifetime_ps": 31, "percent_of_heat": 4.8}, {"branch": 3, "at": "q = (1/9, 1/9, −1/5)", "equivalent_wavevectors": 4, "frequency_cm-1": 60, "speed_km_per_s": 5.4, "lifetime_ps": 13, "percent_of_heat": 2.5}, {"branch": 2, "at": "q = (0, 1/9, 0)", "equivalent_wavevectors": 2, "frequency_cm-1": 23, "speed_km_per_s": 3.4, "lifetime_ps": 56, "percent_of_heat": 2.4}, {"branch": 3, "at": "q = (1/9, 1/9, 0)", "equivalent_wavevectors": 4, "frequency_cm-1": 63, "speed_km_per_s": 5.3, "lifetime_ps": 12, "percent_of_heat": 2.4}, {"branch": 3, "at": "q = (0, 0, 1/5)", "equivalent_wavevectors": 2, "frequency_cm-1": 50, "speed_km_per_s": 5.5, "lifetime_ps": 17, "percent_of_heat": 2.2}, {"branch": 3, "at": "q = (0, 1/9, 0)", "equivalent_wavevectors": 2, "frequency_cm-1": 37, "speed_km_per_s": 5.1, "lifetime_ps": 23, "percent_of_heat": 2.2}, {"branch": 2, "at": "q = (1/9, 0, −1/5)", "equivalent_wavevectors": 2, "frequency_cm-1": 25, "speed_km_per_s": 3.3, "lifetime_ps": 47, "percent_of_heat": 2.2}], "heat_capacity_weighted_anharmonic_linewidth_percent_of_frequency": 2.8, "cubic_forces_at_classical_thermal_displacements_percent_of_harmonic": 14, "four_phonon_percent_of_heat_carrying_phonons_scattering": 5, "tunnelling_percent_of_conductivity": 11}, "structure": {"cell": {"a": 5.538, "b": 5.543, "c": 9.548, "beta": 125.14}, "sites": [["La", "4e", 0.2569, 0.0307, 0.7504], ["Co", "2a", 0, 0, 0], ["Ge", "2d", 0.5, 0, 0.5], ["O", "4e", 0.1887, 0.0123, 0.2625], ["O", "4e", 0.2722, 0.7087, 0.0386], ["O", "4e", 0.3344, 0.2307, 0.0404]], "relaxed_in": "r²SCAN+U (U = 2.3 eV on Co)", "starting_structure": "a calculated one from the Alexandria database"}, "ground_state": {"method": "r²SCAN+U", "program": "dft", "energy_above_hull_meV_per_atom": 0, "magnetic_order": "antiferromagnetic"}, "notes_on_the_results": {"notes": ["The direction of the lowest principal value lies along b.", "The forces are those of the antiferromagnetic state that was calculated, at 0 K. Its spins or orbitals then have less symmetry than the crystal, so the fit averages the force constants over their domains, and misses the harmonic forces by 0.3%. Heat that the spins carry is left out, and so is their scattering of phonons. That scattering would lower the lattice's part, above all where the spins are disordered. In our test at 300 K, MnF₂, MnO and MnTe, and NiO and Fe₂O₃ with a U, came out at 0.7 to 1.4 times their measured conductivities, but Cr₂O₃ at 3.4 times.", "The conductivity would be 5% higher without four-phonon scattering, and 1% lower in the relaxation-time approximation.", "Our own correction for the longest sound waves, which phono3py's mesh samples poorly, gives 16% of the conductivity.", "The grains' walls are taken to scatter every phonon. The conductivity in grains includes 0.48 W/(m K) of tunnelling, which was calculated again with the walls' scattering added to the modes' widths. The values by axis within one grain include tunnelling.", "Tunnelling isn't calculated again for the mean values without four-phonon scattering and with one isotope of each element, but is held at 0.48 W/(m K).", "By the fitted force constants, the lowest optical mode at Γ is 80 cm⁻¹, moving the atoms mostly along b, with 84% of its kinetic energy on La and 16% on O; and the lowest mode of the waves that double the cell, at q = (0, 0, 1/2), is 62 cm⁻¹, moving the atoms mostly along b, with 73% of its kinetic energy on La and 14% on O. A mode can be low because its atoms are heavy, so these shares needn't show which atom is held most loosely.", "A separate calculation of its harmonic spectrum, by frozen waves, found no imaginary mode at its own wavevectors."]}, "run_times": {"this_property": ["Drawing of randomly displaced supercells: 3 s on 4 vCPUs (AMD EPYC).", "r²SCAN+U single point, 40 runs (spin-polarised): from 92 s (120 atoms, 4 k-points) to 5.2 min (200 atoms, 4 k-points) on 16 vCPUs (AMD EPYC), summing to 1.9 h.", "PBEsol+U single point, 3 runs (40 atoms, spin-polarised): from 18 s (16 k-points) to 40 s (90 k-points) on 16 vCPUs (AMD EPYC), summing to 82 s.", "PBEsol+U search for the lowest filling of the orbitals (40 atoms, 8 k-points, spin-polarised, light settings): 6.0 min on 4 vCPUs (AMD EPYC).", "PBEsol+U relaxation (40 atoms, 16 k-points, spin-polarised, 5 steps): 32 s on 16 vCPUs (AMD EPYC).", "PBEsol+U single point with band energies, 2 runs (40 atoms, 90 k-points, spin-polarised): 52 s (bands at 33 k-points) and 94 s (bands at 93 k-points) on 16 vCPUs (AMD EPYC).", "PBEsol+U DFPT permittivity and Born charges with their ground state (40 atoms, 36 k-points, further k-points of its own for the field's response, spin-polarised): 7.4 min on 16 vCPUs (AMD EPYC).", "phono3py and FourPhonon, phonon Boltzmann transport with three-phonon scattering and randomly sampled four-phonon processes, after a fit of force constants to given forces (20 atoms, 405 three-phonon q-points): 7.2 min on 16 vCPUs (AMD EPYC).", "Together these used 36 vCPU-hours."]}}